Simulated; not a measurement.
{"what": "Decomposition of CH3NCHC(CH2)OH in the gas", "formula": "C4H7NO", "about": "The first step by which one uncharged molecule falls into two, in the gas, which competes with atomic layer deposition. Routes of several steps, chains of radicals, reactions between molecules and those on surfaces weren't searched, and any of them can be far faster. The molecule is a precursor, a co-reactant or a possible by-product of a cycle that deposits a conductor, and may never have been made. Formulas show which atoms are joined, and no multiple bonds.", "method": {"program": "The DFT code, in Gaussian basis sets, with all electrons and scalar relativity (X2C), but for the values that are marked as in plane waves.", "search": "The learned potential OrbMol-v2 searched each species' shapes, conformers and spins. It also ranked the breaking of every bond outside a ring, and the usual eliminations, in which an atom or group moves through a ring of up to six to another that then leaves. It sought the saddles of up to six with low products. DFT followed the loss of each ligand from a metal, and what the potential found likeliest of the rest. Retro-ene steps, those that break two bonds of a ring, and most within one alkyl group weren't searched.", "structures": "The lowest few forms of each low spin, and the saddles, were relaxed in PBE0-D3(BJ), which also gave the harmonic vibrations. That used x2c-TZVPPall on C and H, and the energies' basis on other atoms.", "energies": "Single points on those structures, each with a search for lower electronic states, in x2c-TZVPPall (quadruple zeta from K on) with added diffuse functions, and with no counterpoise correction. Open shells are unrestricted, and so is a singlet where that lowers it. Each species has the spin that is lowest in ωB97M-V, which is the main method, and a saddle has the molecule's. ωB97M(2) is a double hybrid, which can fail badly for a partly filled d shell.", "CCSD(T)": "On restricted Hartree–Fock orbitals, in x2c-TZVPPall, plus MP2's change on going to x2c-QZVPPall with added diffuse functions. Hf to Hg instead have cc-pwCVTZ-PP and cc-pwCVQZ-PP, with core potentials. The valence is correlated, with any shells just under it. It isn't extrapolated to a complete basis.", "plane_waves": "Four functionals that are used on metals' surfaces are shown for comparison, and enter no rate. They are PAW single points on the same structures and spins, with 10 Å or more between periodic images, and cutoffs centred on 510 or 570 eV. RPBE has no dispersion, and optB88-vdW is close kin to rev-vdW-DF2, so their agreement shows little.", "thermal_terms": "An ideal gas of rigid rotors with unscaled harmonic vibrations, in one conformer. The entropy of modes under about 100 cm⁻¹ is damped by Grimme's formula. All the methods share these terms, and the spin–orbit shift.", "charges_and_bond_orders": "Intrinsic charges come from the DFT code's own form of intrinsic atomic orbitals, and bond orders are Wiberg–Mayer indices in similar orbitals.", "rates": "A channel with a saddle has transition-state theory's rate, with no tunnelling. One without is a rough ceiling, as no path was calculated: the equilibrium constant, times the rate at which its products would rejoin at every collision of hard spheres 5 Å across. That ceiling and kT/h cap every channel. A barrier to rejoining, a change of spin or the need to line up can make the real rate lower by powers of ten. Each is then slowed to 100 Pa of N2 by Lindemann and Hinshelwood's formula, with strong collisions and harmonic states. They're forward rates alone, and an error of 10 kJ/mol changes one 8-fold at 300 °C. The shared entropies' error can be tenfold too, and isn't in the spread."}, "check_against_measurements": "On 36 measured main-group bond enthalpies (nearly all to H, halogens or alkyls, and none of them to Ga or In), ωB97M-V is off by a mean of 10 kJ/mol (3.1%), and passes the marks that were set beforehand. A check on 9 measured activation energies (of β-hydride elimination from alkyls of B, Al and Ga, and of the decay of SiH4, Si2H6 and GeH4) missed its marks, as only 5 gave a saddle in PBE0. With ωB97M-V added for such saddles, 9 of the same cases give one, and ωB97M-V is off by a mean of 10 kJ/mol (6.3%), and most on Si2H6, whose saddle lies under its products. Its changes between like molecules are 83% off, and too few are clear for a verdict. Against 5 measured rates of silanes' and aluminium alkyls' eliminations at high pressure, the rates were off by a mean factor of 18.1 in ωB97M-V, 19.8 in PBE0-D3(BJ) and 86.0 in r²SCAN-D4. As free-energy barriers, in ωB97M-V, 8 differences between them of over 0.2 eV (0.68 on average) were 29% off, and 100% had the right sign. So ωB97M-V missed our pass mark (tenfold, with differences under 50% off and 85% right in sign). No transition metal's rate was checked, nor the slowing at low pressure.", "searched": {"starts_of_the_molecule": 32, "channels_ranked_by_the_learned_potential": 12, "saddles_sought": 3, "saddles_that_it_found": 3}, "doubts": ["A molecule with a ring or a multiple bond often falls apart fastest by a shift of hydrogen, a retro-ene step or its ring's opening, which the total lacks."], "channels": [{"reaction": "CH3NCHC(CH2)OH → CH2C(OH)CHN + CH3", "how": "a covalent bond breaks", "products_less_the_molecule": {"enthalpy_at_298_K_kJ_per_mol": {"ωB97M-V": 335.6, "PBE0-D3(BJ)": 332.0, "r²SCAN-D4": 306.5, "ωB97M(2)": 341.1, "CCSD(T)": 331.0}, "agreement": "They agree on its sign, and span 35 kJ/mol, or 10% of ωB97M-V's.", "the_same_in_plane_waves": {"rev-vdW-DF2": 339.1, "r²SCAN+rVV10": 308.6, "optB88-vdW": 328.3, "RPBE": 301.4}, "PBE0-D3(BJ)_entropy_at_298_K_and_1_bar_J_per_mol_K": 172}, "ceiling_on_the_forward_rate_at_300_°C": {"log10_per_s_in_100_Pa_of_N2": {"ωB97M-V": -11.5, "PBE0-D3(BJ)": -11.2, "r²SCAN-D4": -8.8, "ωB97M(2)": -12.0, "CCSD(T)": -11.1}, "in_ωB97M-V": {"at_high_pressure": {"log10_per_s": -11.5, "Arrhenius_energy_kJ_per_mol": 337, "log10_of_the_prefactor_per_s": 19.2}, "log10_of_the_share_of_10_Pa_of_this_reactant_that_this_step_alone_would_split_at_equilibrium": -8.7}}}, {"reaction": "CH3NCHC(CH2)OH → CH2NCHC(CH2)OH + H", "how": "a covalent bond breaks", "products_less_the_molecule": {"enthalpy_at_298_K_kJ_per_mol": {"ωB97M-V": 351.5, "PBE0-D3(BJ)": 332.2, "r²SCAN-D4": 323.4, "ωB97M(2)": 358.1, "CCSD(T)": 355.5}, "agreement": "They agree on its sign, and span 35 kJ/mol, or 10% of ωB97M-V's.", "the_same_in_plane_waves": {"rev-vdW-DF2": 339.0, "r²SCAN+rVV10": 323.5, "optB88-vdW": 335.4, "RPBE": 318.9}, "PBE0-D3(BJ)_entropy_at_298_K_and_1_bar_J_per_mol_K": 114}, "ceiling_on_the_forward_rate_at_300_°C": {"log10_per_s_in_100_Pa_of_N2": {"ωB97M-V": -15.3, "PBE0-D3(BJ)": -13.6, "r²SCAN-D4": -12.8, "ωB97M(2)": -15.9, "CCSD(T)": -15.7}, "in_ωB97M-V": {"at_high_pressure": {"log10_per_s": -15.3, "Arrhenius_energy_kJ_per_mol": 355, "log10_of_the_prefactor_per_s": 17.0}, "log10_of_the_share_of_10_Pa_of_this_reactant_that_this_step_alone_would_split_at_equilibrium": -10.9}}}, {"reaction": "CH3NCHC(CH2)OH → CH3NCHCCH + H2O", "how": "H moves from C to O through a ring of 4 atoms, and the bond between that O and C breaks", "products_less_the_molecule": {"enthalpy_at_298_K_kJ_per_mol": {"ωB97M-V": 158.1, "PBE0-D3(BJ)": 178.5, "r²SCAN-D4": 174.2, "ωB97M(2)": 152.2, "CCSD(T)": 146.1}, "agreement": "They agree on its sign, and span 32 kJ/mol, or 20% of ωB97M-V's.", "the_same_in_plane_waves": {"rev-vdW-DF2": 168.1, "r²SCAN+rVV10": 177.2, "optB88-vdW": 163.6, "RPBE": 141.8}, "PBE0-D3(BJ)_entropy_at_298_K_and_1_bar_J_per_mol_K": 169}, "saddle": {"notes": "It's the lowest of 32 tries with the learned potential, refined in PBE0-D3(BJ). Only the potential's own saddle, which lies close by, was followed downhill to both sides.", "over_the_molecule": {"enthalpy_at_298_K_kJ_per_mol": {"ωB97M-V": 336.6, "PBE0-D3(BJ)": 342.1, "r²SCAN-D4": 336.6, "ωB97M(2)": 341.1, "CCSD(T)": 342.4}, "agreement": "They agree on its sign, and span 6 kJ/mol, or 2% of ωB97M-V's.", "the_same_in_plane_waves": {"rev-vdW-DF2": 324.1, "r²SCAN+rVV10": 337.0, "optB88-vdW": 328.0, "RPBE": 323.5}, "PBE0-D3(BJ)_entropy_at_298_K_and_1_bar_J_per_mol_K": 11}, "in_PBE0-D3(BJ)": {"imaginary_wavenumber_cm⁻¹": 1078, "breaking": [{"bond": "C–H", "length_Å": 1.653, "PBE0_order": 0.3}, {"bond": "C–O", "length_Å": 1.544, "PBE0_order": 0.71}], "forming": [{"bond": "O–H", "length_Å": 1.096, "PBE0_order": 0.51}], "atoms_Å": "C 0.000 0.000 0.000; H 0.390 -0.990 0.212; H -0.333 1.610 -0.165; C -1.064 0.170 -0.745; O -1.280 1.699 -0.709; H -1.229 2.073 -1.603; C -1.996 -0.477 -1.627; H -1.971 -1.573 -1.598; N -2.747 0.177 -2.412; C -3.613 -0.561 -3.290; H -4.650 -0.271 -3.101; H -3.525 -1.650 -3.182; H -3.396 -0.291 -4.326"}}, "forward_rate_at_300_°C": {"log10_per_s_in_100_Pa_of_N2": {"ωB97M-V": -17.0, "PBE0-D3(BJ)": -17.5, "r²SCAN-D4": -17.0, "ωB97M(2)": -17.4, "CCSD(T)": -17.6}, "in_ωB97M-V": {"at_high_pressure": {"log10_per_s": -17.0, "Arrhenius_energy_kJ_per_mol": 341, "log10_of_the_prefactor_per_s": 14.1}, "log10_of_the_share_of_10_Pa_of_this_reactant_that_this_step_alone_would_split_at_equilibrium": -0.8}}}, {"reaction": "CH3NCHC(CH2)OH → CH2CCHNCH2 + H2O", "how": "H moves from C to O through a ring of 6 atoms, and the bond between that O and C breaks", "products_less_the_molecule": {"enthalpy_at_298_K_kJ_per_mol": {"ωB97M-V": 150.1, "PBE0-D3(BJ)": 163.6, "r²SCAN-D4": 158.9, "ωB97M(2)": 153.9, "CCSD(T)": 145.8}, "agreement": "They agree on its sign, and span 18 kJ/mol, or 12% of ωB97M-V's.", "the_same_in_plane_waves": {"rev-vdW-DF2": 149.8, "r²SCAN+rVV10": 162.4, "optB88-vdW": 146.6, "RPBE": 122.0}, "PBE0-D3(BJ)_entropy_at_298_K_and_1_bar_J_per_mol_K": 163}, "saddle": {"notes": "It's the lowest of 24 tries with the learned potential, refined in PBE0-D3(BJ). Only the potential's own saddle, which lies close by, was followed downhill to both sides.", "over_the_molecule": {"enthalpy_at_298_K_kJ_per_mol": {"ωB97M-V": 344.0, "PBE0-D3(BJ)": 334.2, "r²SCAN-D4": 320.4, "ωB97M(2)": 351.1, "CCSD(T)": 353.1}, "agreement": "They agree on its sign, and span 33 kJ/mol, or 10% of ωB97M-V's.", "the_same_in_plane_waves": {"rev-vdW-DF2": 306.4, "r²SCAN+rVV10": 320.2, "optB88-vdW": 309.8, "RPBE": 313.9}, "PBE0-D3(BJ)_entropy_at_298_K_and_1_bar_J_per_mol_K": -3}, "in_PBE0-D3(BJ)": {"imaginary_wavenumber_cm⁻¹": 683, "breaking": [{"bond": "C–H", "length_Å": 1.716, "PBE0_order": 0.17}, {"bond": "C–O", "length_Å": 1.65, "PBE0_order": 0.62}], "forming": [{"bond": "O–H", "length_Å": 1.045, "PBE0_order": 0.62}], "atoms_Å": "C 0.000 0.000 0.000; H 0.348 0.972 0.318; H 0.705 -0.700 -0.428; C -1.256 -0.382 0.141; O -2.150 0.914 0.637; H -2.294 0.739 1.575; C -2.088 -1.508 0.130; H -1.741 -2.405 0.627; N -3.363 -1.447 -0.261; C -3.828 -0.419 -0.937; H -4.879 -0.412 -1.199; H -3.171 0.215 -1.550; H -3.035 0.641 0.154"}}, "forward_rate_at_300_°C": {"log10_per_s_in_100_Pa_of_N2": {"ωB97M-V": -18.4, "PBE0-D3(BJ)": -17.5, "r²SCAN-D4": -16.3, "ωB97M(2)": -19.1, "CCSD(T)": -19.3}, "in_ωB97M-V": {"at_high_pressure": {"log10_per_s": -18.4, "Arrhenius_energy_kJ_per_mol": 349, "log10_of_the_prefactor_per_s": 13.4}, "log10_of_the_share_of_10_Pa_of_this_reactant_that_this_step_alone_would_split_at_equilibrium": -0.6}}}], "these_channels_together": {"conditions": "10 Pa of the vapour in 100 Pa of N2. In ωB97M-V at 300 °C the fastest is CH3NCHC(CH2)OH → CH2C(OH)CHN + CH3, which has only a ceiling. It's for single molecules, with no oligomer counted.", "fastest_of_them_at_300_°C": "the same in every method", "log10_of_the_ceiling_on_the_forward_rate_per_s": {"100 °C": {"ωB97M-V": -27.9, "PBE0-D3(BJ)": -27.4, "r²SCAN-D4": -23.8, "ωB97M(2)": -28.7, "CCSD(T)": -27.3}, "200 °C": {"ωB97M-V": -18.0, "PBE0-D3(BJ)": -17.6, "r²SCAN-D4": -14.7, "ωB97M(2)": -18.6, "CCSD(T)": -17.5}, "300 °C": {"ωB97M-V": -11.5, "PBE0-D3(BJ)": -11.2, "r²SCAN-D4": -8.8, "ωB97M(2)": -12.0, "CCSD(T)": -11.1}, "400 °C": {"ωB97M-V": -6.9, "PBE0-D3(BJ)": -6.6, "r²SCAN-D4": -4.7, "ωB97M(2)": -7.4, "CCSD(T)": -6.6}}, "spread_across_methods_in_powers_of_ten": {"100 °C": 4.8, "200 °C": 3.8, "300 °C": 3.2, "400 °C": 2.7}, "°C_at_which_the_ceiling_on_the_forward_rate_reaches_0.01_per_s": {"ωB97M-V": 560, "PBE0-D3(BJ)": 550, "r²SCAN-D4": 485, "ωB97M(2)": 570, "CCSD(T)": 545}, "°C_at_which_CH3NCHC(CH2)OH → CH2C(OH)CHN + CH3_alone_would_split_1%_of_10_Pa_of_its_reactant_at_equilibrium": {"ωB97M-V": 745, "PBE0-D3(BJ)": 735, "r²SCAN-D4": 655, "ωB97M(2)": 760, "CCSD(T)": 730}}, "species": [{"species": "CH3NCHC(CH2)OH", "spin_in_ωB97M-V": "singlet", "in_PBE0-D3(BJ)": {"bond_lengths_Å": {"C–H": [1.08, 1.09, 1.1], "C–C": [1.33, 1.46], "C–O": [1.34], "O–H": [0.97], "C–N": [1.26, 1.44]}, "dipole_moment_D": 2.55, "highest_filled_level_eV": -6.78, "orbital_gap_eV": 5.52, "zero_point_energy_kJ_per_mol": 282.3, "entropy_at_298_K_J_per_mol_K": 329, "atoms_Å": "C 0.000 0.000 0.000; H 0.070 -1.067 0.157; H 0.738 0.645 0.455; C -0.992 0.488 -0.748; O -1.158 1.796 -0.997; H -1.950 1.848 -1.560; C -1.992 -0.383 -1.365; H -1.906 -1.461 -1.197; N -2.905 0.148 -2.060; C -3.899 -0.684 -2.677; H -4.889 -0.382 -2.328; H -3.760 -1.753 -2.472; H -3.884 -0.525 -3.757"}}, {"species": "CH2C(OH)CHN", "spin_in_ωB97M-V": "doublet", "in_PBE0-D3(BJ)": {"bond_lengths_Å": {"C–H": [1.08, 1.1], "C–C": [1.33, 1.47], "C–O": [1.35], "O–H": [0.96], "C–N": [1.25]}, "atoms_Å": "C 0.000 0.000 0.000; H -0.726 0.771 -0.218; H 0.087 -0.366 1.012; C 0.781 -0.500 -0.956; O 0.714 -0.077 -2.233; H 1.359 -0.561 -2.759; C 1.768 -1.550 -0.655; H 1.824 -1.895 0.384; N 2.518 -2.043 -1.522"}}, {"species": "CH3", "spin_in_ωB97M-V": "doublet", "in_PBE0-D3(BJ)": {"bond_lengths_Å": {"C–H": [1.08]}, "atoms_Å": "C 0.000 0.000 0.000; H 0.208 0.568 0.894; H -0.318 -1.029 0.076; H 0.110 0.460 -0.970"}}, {"species": "CH2NCHC(CH2)OH", "spin_in_ωB97M-V": "doublet", "in_PBE0-D3(BJ)": {"bond_lengths_Å": {"C–H": [1.08, 1.09], "C–N": [1.3, 1.33], "C–C": [1.36, 1.42], "C–O": [1.35], "O–H": [0.97]}, "atoms_Å": "C 0.000 0.000 0.000; H -0.373 0.822 -0.616; H 0.794 0.200 0.710; N -0.475 -1.203 -0.090; C -1.454 -1.496 -0.948; H -1.897 -0.748 -1.604; C -1.921 -2.834 -0.991; C -2.913 -3.229 -1.830; H -3.370 -2.509 -2.492; H -3.255 -4.254 -1.848; O -1.336 -3.714 -0.156; H -0.672 -3.205 0.336"}}, {"species": "H", "spin_in_ωB97M-V": "doublet"}, {"species": "CH2CCHNCH2", "spin_in_ωB97M-V": "singlet", "in_PBE0-D3(BJ)": {"bond_lengths_Å": {"C–H": [1.08, 1.09, 1.1], "C–C": [1.29, 1.31], "C–N": [1.27, 1.39]}, "atoms_Å": "C 0.000 0.000 0.000; H -1.050 -0.275 0.023; H 0.389 0.565 0.841; C 0.757 -0.324 -0.999; C 1.531 -0.680 -1.995; H 2.059 -1.636 -1.942; N 1.701 0.123 -3.122; C 2.470 -0.307 -4.031; H 2.996 -1.267 -3.968; H 2.623 0.297 -4.921"}}, {"species": "H2O", "spin_in_ωB97M-V": "singlet", "in_PBE0-D3(BJ)": {"bond_lengths_Å": {"O–H": [0.96]}, "atoms_Å": "O 0.000 0.000 0.000; H 0.387 0.225 -0.847; H -0.106 -0.952 -0.023"}}, {"species": "CH3NCHCCH", "spin_in_ωB97M-V": "singlet", "in_PBE0-D3(BJ)": {"bond_lengths_Å": {"C–H": [1.06, 1.09], "C–C": [1.2, 1.43], "C–N": [1.27, 1.44]}, "atoms_Å": "C 0.000 0.000 0.000; H -0.277 -0.874 0.541; C 0.321 0.986 -0.608; C 0.644 2.168 -1.351; H -0.192 2.638 -1.868; N 1.784 2.710 -1.462; C 2.918 2.129 -0.798; H 3.352 2.881 -0.134; H 3.679 1.904 -1.549; H 2.697 1.223 -0.224"}}], "relaxed_again_in_plane_waves": {"method": "From the same search, relaxed in rev-vdW-DF2 with the spin held, and with vibrations by finite differences. Its entropy is harmonic, at 1 bar, with softer modes raised to 50 cm⁻¹.", "species": [{"species": "CH3NCHC(CH2)OH", "in_rev-vdW-DF2": {"spin": "singlet", "entropy_at_298_K_J_per_mol_K": 331, "wavenumbers_cm⁻¹_(imaginary_as_negative)": "144 191 194 248 379 437 597 616 630 717 812 914 923 954 1016 1094 1117 1240 1317 1368 1386 1409 1424 1447 1644 1661 2896 2944 2980 2992 3084 3178 3401"}}]}, "run_times": ["search over shapes, conformers and spins, with the learned potential OrbMol-v2, 7 runs (3 to 13 atoms): 15 to 66 s each on 4 vCPUs (AMD EPYC).", "rev-vdW-DF2 relaxations and vibrations in plane waves, in the DFT code (13 atoms): 1,118 s on 8 vCPUs (AMD EPYC).", "single points in four functionals in plane waves, in the DFT code, 11 runs (1 to 13 atoms): 37 to 368 s each on 8 vCPUs (AMD EPYC).", "PBE0-D3(BJ) relaxations and vibrations, in the DFT code, 8 runs (1 to 13 atoms): 3 to 112 s each on 4 vCPUs (AMD EPYC).", "single points in four functionals, with PBE0's charges and bond orders, in the DFT code, 10 runs (1 to 13 atoms): 4 to 108 s each on 4 vCPUs (AMD EPYC).", "survey of the ways to fall apart, with the learned potential OrbMol-v2 (13 atoms): 44 s on 4 vCPUs (AMD EPYC).", "CCSD(T) in a triple-zeta basis, and MP2 in a quadruple-zeta one, in the DFT code, 4 runs (12 to 13 atoms): 31 to 192 s each on 16 vCPUs (AMD EPYC).", "CCSD(T) in a triple-zeta basis, and MP2 in a quadruple-zeta one, in the DFT code, 3 runs (9 to 10 atoms): 36 to 143 s each on 8 vCPUs (AMD EPYC).", "CCSD(T) in a triple-zeta basis, and MP2 in a quadruple-zeta one, in the DFT code, 3 runs (1 to 4 atoms): 2 to 4 s each on 4 vCPUs (AMD EPYC).", "search for a saddle point, with the learned potential OrbMol-v2, 3 runs (13 atoms): 168 to 263 s each on 4 vCPUs (AMD EPYC).", "PBE0-D3(BJ) saddle search and vibrations, in the DFT code, 2 runs (13 atoms): 89 to 94 s each on 4 vCPUs (AMD EPYC)."]}